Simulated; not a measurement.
{"formula": "Cs4Pa3NpS12", "space_group": "Im-3m", "property": "effective masses", "method": {"name": "r²SCAN+rVV10 without spin–orbit coupling or phonons, as the bare bands' conductivity masses, averaged over each edge's carriers at 300 K", "program": "The DFT code and BoltzTraP2 26.3.1", "known_error": "We have no test on magnets or on bands as narrow as its electrons', whose masses depend strongly on the functional, and whose real carriers often hop as small polarons."}, "notes": ["The distance to the next band is the least at one k-point, among the states within 0.1 eV of the edge.", "The masses are averaged over magnetic domains.", "The moments are held in their order, which a real crystal may have lost at 300 K. Another order, even of nearly the same energy, can halve or double a heavy mass.", "The calculated cell is nearly 16 copies of a smaller one. That folds the bands, so the next band can be the same one, brought from another wavevector.", "In reality an actinide's 5f bands are much changed by spin–orbit coupling and by correlation, which are left out, so the figures for any edge that is made of them are only a rough guide.", "The remaining notes are on the crystal's structure and ground state.", "Few compounds of Pa have been made, so a missing competing phase is likelier than usual.", "A partly filled 5f shell has several states in r²SCAN, and a calculation can end in one that is up to 0.1 eV per atom above the lowest, with another gap and another ranking of the magnetic orders.", "The ground state's moments on neptunium are the spins alone, without the orbital moments that spin–orbit coupling brings. The real moments on neptunium, and their order, may be quite different, or they may vanish.", "r²SCAN puts the filled 5f levels of neptunium too high and the empty ones too low, so the real gap may be much wider than r²SCAN's.", "r²SCAN+rVV10 can choose the wrong magnetic order, or give one to a crystal that really has none."], "caution": "Some of these results are doubtful; see the notes after them.", "structure": {"cell": {"a": 10.504}, "sites": [["Cs", "8c", 0.25, 0.25, 0.25], ["Pa", "6b", 0, 0.5, 0.5], ["Np", "2a", 0, 0, 0], ["S", "12d", 0.25, 0, 0.5], ["S", "12e", 0.249, 0, 0]], "relaxed_in": "r²SCAN+rVV10", "starting_structure": "a calculated one from the Alexandria database"}, "values": {"electron_mass_mₑ": 6.5, "electron_density_of_states_mass_mₑ": 4.0, "effective_density_of_conduction_states_at_300_K_per_cm3": 2e+20, "distance_to_the_next_conduction_band_of_its_spin_eV": 0.0, "hole_mass_mₑ": 1.1, "hole_density_of_states_mass_mₑ": 2.8, "effective_density_of_valence_states_at_300_K_per_cm3": 1.2e+20, "distance_to_the_next_valence_band_of_its_spin_eV": 0.0}, "ground_state": {"method": "r²SCAN+rVV10", "program": "dft", "energy_above_hull_meV_per_atom": 22, "magnetic_order": "antiferromagnetic", "kind_of_order_is_decided_in_this_method": false}, "notes_on_the_results": {"notes": ["Two bands of one spin meet at the valence top, to within 5 meV.", "The gap of these bands, 0.37 eV, is well under HSE06's, 0.84, so their edges may be other states than the real ones, or have other shapes.", "The remaining notes are on the crystal's structure and ground state.", "The magnetic order is undecided, since the states that were compared may fill their orbitals differently.", "In its magnetic order, a distortion shifts atoms by up to 0.03 Å, which is averaged out in the structure that is given."]}, "run_times": {"this_property": ["r²SCAN+rVV10 single point with band energies, 14 runs (80 atoms, 48 k-points, spin-polarised): from 17 min (bands at 9 k-points) to 52 min (bands at 126 k-points) on 32 vCPUs (Intel Xeon), summing to 8.0 h.", "BoltzTraP2, band interpolation and Boltzmann transport (80 atoms, 38 bands, 519 irreducible k-points): 7 s on 4 vCPUs (AMD EPYC).", "Together these used 257 vCPU-hours."]}}